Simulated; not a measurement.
{"formula": "DyCuAs2", "space_group": "P4/nmm", "property": "surface energy and work function", "of": {"face": "(1 0 2)", "termination": "CuAs, with Dy at 0.09 Å beneath it as cut"}, "method": {"name": "r²SCAN on a slab", "program": "our DFT code", "known_error": "In our r²SCAN tests, work functions were 0.2 eV too low on average and up to 0.7 (37 faces of 16 crystals), and five elements' mean surface energies within 21% of measurement; compounds' are untested."}, "notes": ["The surface stress is rough: in our test on one face of a metal, it went from 0.8 to 1.9 N/m with the mesh and the thickness.", "The slab is bare and stoichiometric. A learned potential (PET-OMat) chose its cut and starting positions, from which r²SCAN relaxed it. A reconstruction may have been missed, and no other thickness was tried.", "The remaining notes are on the crystal's structure and ground state.", "Dy is calculated as trivalent, with its 4f electrons held in the core, so their moment and levels are left out. Its PAW file is pslibrary's, regenerated with an added f projector that was set by agreement with VASP."], "values": {"surface_energy_J_per_m2": 0.93, "work_function_eV": 3.97, "tensile_surface_stress_averaged_over_directions_N_per_m": 0.0, "outer_atoms_move_out_from_slab_middle_A": {"Cu": -0.35, "As": 0.01}}, "structure": {"origin_choice": 2, "cell": {"a": 3.878, "c": 9.87}, "sites": [["Dy", "2c", 0.25, 0.25, 0.2641], ["Cu", "2a", 0.75, 0.25, 0], ["As", "2b", 0.75, 0.25, 0.5], ["As", "2c", 0.25, 0.25, 0.8418]], "relaxed_in": "r²SCAN", "starting_structure": "a measured one from the Crystallography Open Database", "slab": {"atoms": 32, "thickness_A": 12.2, "surface_cell": {"a": 3.88, "b": 12.55, "gamma": 90.0}}}, "ground_state": {"method": "r²SCAN", "program": "our DFT code", "energy_above_hull_meV_per_atom": 0, "magnetic_order_without_4f_moments": "none"}, "notes_on_the_results": {"notes": ["The cut breaks 12.3 Dy–As (2.93 to 3.03 Å), 12.3 Dy–Cu (3.25 Å), 4.1 As–As (2.74 Å), 4.1 Cu–As (2.49 Å) and 4.1 Cu–Cu (2.74 Å) bonds per nm², for the two new faces together."]}, "run_times": {"this_property": ["The learned potential PET-OMat, first guess at the structure, which DFT may not use (8 atoms): 10 s on 4 vCPUs (AMD EPYC).", "The learned potential PET-OMat, screening and relaxations of candidate slabs, 3 runs (at most 112 atoms): from 30 s (1 face) to 2.0 min (12 faces) on 16 vCPUs, summing to 3.1 min.", "Our DFT code, r²SCAN relaxation in a fixed cell, 3 runs (cell with vacuum): from 25 s (24 atoms, 40 k-points, 7 steps) to 71 s (32 atoms, 30 k-points, 6 steps) on 16 vCPUs, summing to 2.7 min.", "Our DFT code, r²SCAN single point, 4 runs: from 22 s (16 atoms, 686 k-points) to 1.9 min (32 atoms, 70 k-points, cell with vacuum) on 16 vCPUs (Intel Xeon), summing to 5.1 min.", "Our DFT code, r²SCAN single point, 2 runs (8 atoms): 82 s (1,428 k-points) and 2.2 min (1,540 k-points) on 4 vCPUs (Intel Xeon).", "Together these used 3.1 vCPU-hours.", "These runs were for 3 cuts of its faces together."]}}